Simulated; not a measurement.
{"material": "amorphous SiO₂/largely crystalline HfO₂ with an oxide layer of 75% B and 25% Tm", "family": "dipole layers between amorphous silica and largely crystalline hafnia", "design": {"dopant": "Tm", "codopant": "B", "share": 75}, "added_cations_1e14_per_cm2": {"B": 5.44, "Tm": 1.81}, "method": "Learned potentials made this structure. NEP89 quenched the two films, and PET-MAD relaxed them, and then, with every mass set to 25 u, melted the middle of the stack at 5000 K, held it at 3200 K for 4.5 ps, cooled it to 1400 K in 9 ps and then to 100 K, and relaxed it. r²SCAN in our DFT code at 500 eV (PAW, Γ point, dipole correction) then relaxed it for up to 12 steps, towards 0.12 eV/Å. Atoms tagged 0 stayed where the potentials put them, and those tagged 2 moved as one body. The undoped stacks' and crystalline oxides' values were calculated beforehand in our DFT code, with the same PAW files. A threshold shift is the vacuum step of a blank, which is the same stack with a layer of HfO₂, less this stack's. The learned potential is poor for open 4f shells, so it melted Lu in place of Tm, and only the DFT relaxation tells the two apart. There Tm is trivalent, with its 4f electrons held in the core, so their levels are left out of the gap.", "check_against_measurements": "This method missed its check: for six elements, differences between mean shifts were 0.32 V off, where 0.25 was allowed and predicting no change gives 0.44. That supports a large change's direction, and not its size. The other quantities are unchecked. No measured shift was compared for B. No measured shift was compared for Tm.", "limits": "There is no silicon channel, gate metal or fixed charge, and the layer was put at the interface by hand. The potentials have no explicit long-range electrostatics. PET-MAD's energies favour large dipoles more than r²SCAN's do, so it probably exaggerates differences between layers. The slab's free faces can set its gap. The melt's height is fixed by an assumed volume for each oxide, which the added thickness mostly repeats.", "note": "This is one small glass. Its step scatters from glass to glass by 0.6 to 1.2 V, depending on the layer, so only the mean of many is a prediction. A state's shares are as our DFT code divides it among the atoms, and another division would give other shares.", "caution": "Some of these results are doubtful; see the notes after them.", "zero_of_the_shifts": "The blank only adds HfO₂ to HfO₂, which should shift nothing, yet its vacuum step lies 0.26 ± 0.05 V from that of the stack with no layer, for an unknown cause. So the zero of these shifts is unsure by about that much, and those from the blank were mostly more negative than the measured ones. This layer's mean shift is negative from the blank and positive from the stack with no layer, so the calculation doesn't show which way it moves a threshold.", "threshold_shift_of_all_cells_V": {"mean": -0.228, "standard_error": 0.086, "cells": 127, "mean_from_the_stack_with_no_layer": 0.036}, "r2SCAN": {"vacuum_step_hafnia_less_silica_eV": -0.033, "slab_gap_eV": 4.016, "highest_filled_state_shares": {"Si": 0.0, "O": 0.93, "Hf": 0.01, "B": 0.03, "Tm": 0.03}, "lowest_empty_state_shares": {"Si": 0.31, "O": 0.68, "Hf": 0.0, "B": 0.01, "Tm": 0.0}, "threshold_shift_V": -1.495, "largest_force_left_eV_per_angstrom": 0.077, "dopants": {"B": {"effective_coordination_number": 2.83, "oxygen_bond_angstrom": 1.367, "share_of_its_oxygens_on_Si": 0.53, "share_of_its_oxygens_on_Hf": 0.2}, "Tm": {"effective_coordination_number": 5.9, "oxygen_bond_angstrom": 2.255, "share_of_its_oxygens_on_Si": 0.17, "share_of_its_oxygens_on_Hf": 0.67}}, "Si_O_Si_bridges": 43, "oxygens_on_one_Si": 10, "O_O_bonds": 0}, "structure_from_the_learned_potentials": {"cell_angstrom": [10.5, 10.5, 29.0], "elements": "Si O O O O O O O O O Si O Si O O Si Si Si O O O O Si O O O O O Si O O Si O O O Si Si O O O O O O O O Si O Si O O Si Si Si O Si Si Si Si O O Si O O Si O O O Si O O Si O O O Hf Hf Hf O O Hf Hf O O O O Hf O O O Hf O O Hf O O O Hf O O Hf Hf Hf O Hf O O O O Hf O Hf O O O Hf Hf O O O O Hf O Hf O Hf O O O O Hf O O O O O O O Hf O O O O Hf Hf O B O O O B B Tm O O O O B O B O O Tm O B", "tags": "10111111100010110000100100100100111111000100100010111111100011001100011121121111111122221112121212122121122122222111212221212212122211211121122211111111111111111111", "positions_angstrom": [[7.602, 4.229, 13.18], [1.604, 3.578, 8.774], [8.814, 1.724, 9.81], [10.372, 3.575, 10.811], [7.703, 5.82, 12.724], [8.154, 9.696, 10.02], [0.483, 9.659, 12.563], [5.04, 4.748, 10.758], [4.502, 8.359, 13.04], [5.848, 6.997, 9.137], [1.526, 3.075, 7.241], [8.261, 9.441, 5.51], [0.67, 0.563, 11.83], [1.726, 1.472, 7.176], [9.752, 6.714, 11.873], [1.189, 8.674, 13.67], [8.939, 3.014, 6.156], [4.393, 4.19, 7.183], [9.164, 0.213, 7.633], [5.529, 4.785, 6.125], [4.215, 0.944, 10.716], [5.599, 0.946, 6.339], [9.341, 0.075, 6.015], [1.973, 9.522, 14.755], [7.541, 5.536, 7.694], [2.897, 3.779, 6.578], [4.085, 2.879, 12.442], [0.413, 10.182, 5.754], [8.28, 0.438, 8.954], [2.049, 7.607, 12.768], [4.138, 5.215, 8.416], [7.196, 8.347, 6.142], [0.584, 5.758, 9.734], [7.781, 8.119, 12.178], [0.73, 0.289, 10.21], [9.212, 2.519, 11.164], [1.362, 9.429, 9.598], [6.055, 4.106, 13.637], [1.435, 9.415, 7.994], [3.192, 10.084, 6.105], [8.231, 4.339, 5.453], [9.861, 1.439, 12.179], [5.116, 2.912, 7.879], [6.744, 0.899, 8.668], [8.555, 6.81, 9.738], [7.1, 5.345, 6.135], [7.702, 2.66, 7.18], [7.386, 6.855, 8.638], [2.871, 9.311, 10.199], [7.171, 6.848, 5.454], [1.142, 4.287, 10.134], [4.689, 5.985, 9.749], [3.639, 1.346, 12.197], [7.99, 3.293, 11.904], [4.302, 10.035, 9.931], [10.102, 6.885, 10.289], [7.081, 9.401, 11.171], [1.708, 10.411, 6.737], [7.702, 8.119, 7.672], [9.097, 1.572, 5.364], [3.867, 4.372, 11.864], [3.841, 5.674, 12.855], [4.488, 10.1, 8.334], [6.295, 1.896, 7.477], [0.339, 8.259, 9.986], [2.027, 1.318, 12.233], [5.653, 8.899, 6.16], [4.717, 10.113, 6.725], [10.487, 3.394, 6.667], [2.409, 4.359, 11.112], [3.56, 7.197, 12.35], [3.799, 6.991, 10.7], [4.757, 5.838, 23.635], [1.233, 5.923, 19.982], [5.118, 5.806, 18.236], [6.196, 9.341, 22.109], [10.408, 2.228, 18.452], [8.516, 3.954, 14.47], [1.309, 7.595, 17.888], [7.654, 0.698, 19.514], [2.685, 7.603, 19.453], [8.928, 5.616, 19.473], [3.691, 2.286, 19.583], [6.402, 5.747, 19.963], [2.316, 5.84, 23.584], [0.946, 2.34, 22.104], [10.008, 9.34, 23.635], [5.081, 0.591, 21.818], [10.377, 7.925, 14.308], [8.03, 4.59, 16.284], [9.313, 5.962, 16.652], [10.33, 7.59, 21.821], [2.653, 0.512, 19.447], [5.082, 7.589, 21.822], [6.535, 4.109, 17.886], [10.332, 4.091, 21.819], [0.149, 9.366, 17.998], [2.316, 2.341, 23.577], [4.162, 4.345, 15.044], [8.862, 4.089, 23.212], [6.199, 2.34, 22.114], [7.788, 3.951, 19.509], [10.008, 5.84, 23.635], [7.705, 7.408, 19.516], [3.936, 4.137, 17.93], [5.081, 4.089, 21.821], [2.357, 0.588, 21.622], [0.942, 4.125, 18.155], [0.947, 5.841, 22.109], [2.316, 9.344, 23.582], [3.609, 4.088, 23.21], [7.566, 2.343, 23.591], [7.609, 4.086, 21.628], [6.787, 9.313, 19.869], [2.554, 4.103, 19.466], [0.007, 6.043, 18.258], [7.609, 0.595, 21.628], [9.33, 0.355, 18.499], [7.608, 7.59, 21.627], [4.756, 9.339, 23.633], [3.61, 0.588, 23.207], [4.0, 7.448, 17.843], [6.196, 5.839, 22.111], [6.395, 2.372, 19.938], [3.61, 7.588, 23.211], [7.566, 9.343, 23.582], [6.444, 0.718, 17.948], [2.359, 4.092, 21.623], [1.24, 9.388, 19.886], [8.861, 7.589, 23.211], [10.01, 2.339, 23.632], [10.33, 0.589, 21.817], [9.439, 7.993, 18.822], [6.217, 5.376, 15.667], [4.757, 2.337, 23.636], [3.832, 9.325, 19.64], [4.776, 9.523, 15.205], [5.077, 2.303, 18.043], [7.566, 5.841, 23.584], [1.278, 0.684, 17.82], [8.904, 3.323, 17.604], [2.359, 7.59, 21.627], [0.946, 9.34, 22.107], [8.862, 0.59, 23.212], [4.164, 0.286, 13.329], [5.471, 4.64, 14.796], [6.561, 7.385, 17.924], [1.221, 2.29, 19.989], [2.624, 2.487, 15.19], [9.506, 8.669, 15.054], [8.466, 6.782, 12.261], [3.158, 0.524, 15.67], [5.61, 9.284, 10.598], [9.797, 9.202, 16.225], [4.806, 2.282, 16.029], [3.874, 0.503, 17.725], [4.499, 9.484, 13.898], [8.244, 8.988, 14.476], [3.804, 3.073, 15.415], [7.221, 10.214, 12.599], [3.739, 5.828, 19.77], [5.268, 9.245, 17.912], [8.996, 2.374, 19.929], [7.799, 9.154, 13.258]]}, "structure_after_r2SCAN": {"cell_angstrom": [10.5, 10.5, 29.0], "elements": "Si O O O O O O O O O Si O Si O O Si Si Si O O O O Si O O O O O Si O O Si O O O Si Si O O O O O O O O Si O Si O O Si Si Si O Si Si Si Si O O Si O O Si O O O Si O O Si O O O Hf Hf Hf O O Hf Hf O O O O Hf O O O Hf O O Hf O O O Hf O O Hf Hf Hf O Hf O O O O Hf O Hf O O O Hf Hf O O O O Hf O Hf O Hf O O O O Hf O O O O O O O Hf O O O O Hf Hf O B O O O B B Tm O O O O B O B O O Tm O B", "tags": "10111111100010110000100100100100111111000100100010111111100011001100011121121111111122221112121212122121122122222111212221212212122211211121122211111111111111111111", "positions_angstrom": [[7.664, 4.12, 13.098], [1.604, 3.578, 8.774], [8.883, 1.711, 9.758], [10.441, 3.52, 10.852], [7.739, 5.733, 12.714], [8.164, 9.705, 10.031], [0.531, 9.574, 12.564], [5.093, 4.681, 10.737], [4.531, 8.24, 12.942], [5.848, 6.997, 9.137], [1.526, 3.075, 7.241], [8.261, 9.441, 5.51], [0.699, 0.493, 11.855], [1.726, 1.472, 7.176], [9.761, 6.637, 11.832], [1.195, 8.501, 13.618], [8.939, 3.014, 6.156], [4.393, 4.19, 7.183], [9.164, 0.213, 7.633], [5.529, 4.785, 6.125], [4.189, 0.872, 10.721], [5.599, 0.946, 6.339], [9.341, 0.075, 6.015], [1.993, 9.252, 14.756], [7.541, 5.536, 7.694], [2.897, 3.779, 6.578], [4.13, 2.781, 12.426], [0.413, 10.182, 5.754], [8.28, 0.438, 8.954], [2.051, 7.464, 12.684], [4.138, 5.215, 8.416], [7.196, 8.347, 6.142], [0.619, 5.72, 9.745], [7.783, 8.028, 12.132], [0.793, 0.247, 10.232], [9.266, 2.464, 11.137], [1.388, 9.385, 9.598], [6.136, 3.978, 13.59], [1.435, 9.415, 7.994], [3.192, 10.084, 6.105], [8.231, 4.339, 5.453], [9.87, 1.36, 12.155], [5.116, 2.912, 7.879], [6.744, 0.899, 8.668], [8.58, 6.792, 9.701], [7.1, 5.345, 6.135], [7.702, 2.66, 7.18], [7.386, 6.855, 8.638], [2.899, 9.205, 10.169], [7.171, 6.848, 5.454], [1.181, 4.256, 10.158], [4.721, 5.934, 9.751], [3.651, 1.25, 12.226], [7.994, 3.238, 11.772], [4.309, 9.975, 9.931], [10.122, 6.848, 10.268], [7.095, 9.346, 11.17], [1.708, 10.411, 6.737], [7.702, 8.119, 7.672], [9.097, 1.572, 5.364], [3.928, 4.276, 11.856], [3.895, 5.564, 12.862], [4.488, 10.1, 8.334], [6.295, 1.896, 7.477], [0.347, 8.224, 9.961], [2.038, 1.26, 12.284], [5.653, 8.899, 6.16], [4.717, 10.113, 6.725], [10.487, 3.394, 6.667], [2.471, 4.293, 11.101], [3.575, 7.071, 12.329], [3.8, 6.89, 10.688], [5.119, 5.331, 23.466], [1.582, 5.436, 19.808], [5.475, 5.34, 18.029], [6.558, 8.834, 21.939], [10.752, 1.745, 18.261], [8.644, 3.736, 14.296], [1.654, 7.1, 17.692], [8.013, 0.2, 19.341], [3.036, 7.112, 19.278], [9.275, 5.107, 19.293], [4.049, 1.815, 19.462], [6.756, 5.254, 19.784], [2.678, 5.333, 23.414], [1.308, 1.833, 21.934], [10.37, 8.833, 23.465], [5.443, 0.084, 21.648], [10.363, 7.727, 14.162], [8.314, 4.165, 16.196], [9.609, 5.518, 16.519], [10.692, 7.083, 21.651], [2.997, 0.032, 19.312], [5.444, 7.082, 21.652], [6.889, 3.591, 17.748], [10.694, 3.584, 21.65], [0.483, 8.85, 17.84], [2.678, 1.833, 23.407], [4.288, 4.039, 15.046], [9.224, 3.582, 23.042], [6.561, 1.833, 21.944], [8.134, 3.461, 19.371], [10.37, 5.332, 23.465], [8.06, 6.909, 19.354], [4.288, 3.655, 17.804], [5.444, 3.582, 21.651], [2.719, 0.081, 21.452], [1.295, 3.636, 18.001], [1.309, 5.334, 21.939], [2.678, 8.837, 23.412], [3.971, 3.58, 23.04], [7.929, 1.836, 23.421], [7.972, 3.578, 21.458], [7.134, 8.821, 19.681], [2.91, 3.628, 19.312], [0.36, 5.542, 18.096], [7.971, 0.088, 21.458], [9.735, -0.139, 18.417], [7.97, 7.083, 21.458], [5.119, 8.832, 23.463], [3.972, 0.081, 23.037], [4.352, 6.981, 17.665], [6.558, 5.332, 21.941], [6.751, 1.865, 19.777], [3.973, 7.081, 23.041], [7.928, 8.836, 23.412], [6.826, 0.255, 17.761], [2.721, 3.584, 21.453], [1.589, 8.904, 19.7], [9.223, 7.082, 23.041], [10.372, 1.831, 23.462], [10.692, 0.082, 21.647], [9.823, 7.483, 18.716], [6.36, 4.991, 15.754], [5.119, 1.83, 23.466], [4.176, 8.829, 19.486], [4.85, 9.293, 15.119], [5.421, 1.829, 17.915], [7.929, 5.334, 23.414], [1.657, 0.181, 17.581], [9.271, 2.834, 17.358], [2.721, 7.082, 21.457], [1.308, 8.833, 21.938], [9.224, 0.082, 23.042], [4.172, 0.136, 13.298], [5.591, 4.361, 14.819], [6.934, 6.902, 17.753], [1.569, 1.762, 19.798], [2.725, 2.217, 15.24], [9.515, 8.402, 14.997], [8.483, 6.7, 12.231], [3.21, 0.229, 15.745], [5.63, 9.24, 10.58], [9.823, 8.766, 16.216], [4.956, 1.91, 15.916], [4.25, 0.057, 17.648], [4.542, 9.332, 13.832], [8.269, 8.829, 14.444], [3.942, 2.756, 15.41], [7.226, 10.116, 12.619], [4.087, 5.36, 19.588], [5.609, 8.782, 17.768], [9.358, 1.91, 19.733], [7.805, 9.038, 13.245]]}, "notes_on_the_results": {"known_limit": "Where our DFT code holds a lanthanide's 4f shell in the core, it uses pslibrary's PAW files with an added f projector. That projector was set by agreement with VASP, so a repeat in VASP isn't wholly independent. "}, "run_times": ["melt and quench of 2 cells with the learned potential PET-MAD, 64 runs (164 atoms): 2,099 to 4,952 s each on 4 vCPUs (AMD EPYC, Intel Xeon).", "r²SCAN relaxation in our DFT code, 128 runs (164 atoms): 104 to 811 s each on 16 vCPUs (AMD EPYC, Intel Xeon).", "HSE06 single point in our DFT code, 4 runs (164 atoms): 453 to 1,046 s each on 16 vCPUs (AMD EPYC, Intel Xeon)."]}